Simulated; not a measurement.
{"formula": "Y8Ge5Te", "space_group": "I-4", "property": "relaxed structure and formation energy", "method": {"name": "r²SCAN", "program": "dft", "known_error": "On alloys and other crystals with few anions or none in our tests, it missed measured formation enthalpies by 0.05 eV per atom and volumes by 1.5% on average. Its competing phases and elements may have used any of our builds. Put on one zero, their energies agreed within 0.13 meV per atom in nine of ten, but about one magnetic run in fifty ended in another state."}, "notes": ["A learned potential took the relaxation's first steps, and DFT finished it. No distortion of lower symmetry was looked for, except any that an order of spins or orbitals brings, so the crystal may be unstable against one.", "The values with spin–orbit coupling rest on a further run, with no atom moved and the spins started along c. All the others leave it out.", "The hull is built from a list of measured and predicted phases of these elements, in the same method. Most of those were relaxed by a learned potential and then loosely by DFT, which in a few left the potential's cell as it was.", "In our tests the cohesive energies of 22 transition metals missed by 0.4 eV per atom on average, and a compound carries its elements' errors in proportion.", "The states at the Fermi level are averaged over about 0.1 eV.", "A label such as Y1 counts that element's sites, in the structure's order.", "The formation energy is relative to hcp Y (ferromagnetic in r²SCAN, unlike the real metal; the moments lower that metal by about 40 meV per Y atom), diamond Ge and trigonal Te.", "Our list of phases has no other structure of this formula, so none was compared."], "caution": "Some of these results are doubtful; see the notes after them.", "structure": {"cell": {"a": 8.944, "c": 8.825}, "sites": [["Y", "8g", 0.0666, 0.3108, 0.9353], ["Y", "8g", 0.0698, 0.1704, 0.3133], ["Ge", "2a", 0, 0, 0], ["Ge", "8g", 0.1319, 0.2507, 0.6233], ["Te", "2c", 0, 0.5, 0.25]], "relaxed_in": "r²SCAN", "before_relaxation": {"source": "a guess, made by putting other elements into a known structure and scaling its cell", "space_group": "I-4", "cell": {"a": 8.935, "c": 8.877}, "sites": [["Y", "8g", 0.0673, 0.3135, 0.9375], ["Y", "8g", 0.0724, 0.1711, 0.3104], ["Ge", "2a", 0, 0, 0], ["Ge", "8g", 0.1284, 0.249, 0.6238], ["Te", "2c", 0, 0.5, 0.25]]}}, "values": {"formation_energy_eV_per_atom": -1.046, "energy_above_hull_meV_per_atom": 49, "cohesive_energy_eV_per_atom": 4.95, "band_gap_eV": 0.0, "states_at_fermi_level_per_eV_per_atom": 0.55, "unenhanced_sommerfeld_coefficient_mJ_per_K2_per_mol_of_atoms": 1.3, "density_g_per_cm3": 5.66, "volume_Å3_per_atom": 25.21, "magnetic_order": "ferromagnetic", "kind_of_order_is_decided_in_this_method": true, "net_moment_μB_per_formula_unit": 1.96, "formation_energy_with_spin_orbit_eV_per_atom": -1.046, "band_gap_with_spin_orbit_eV": 0.0, "states_at_fermi_level_with_spin_orbit_per_eV_per_atom": 0.55, "dimensions_of_bonding": 3, "is_polar": false, "nearest_neighbours_Å": {"Y–Ge": 2.87, "Y–Te": 3.06}, "neighbours": {"Y1": "5 Ge at 2.87 to 3.34 Å, 1 Te at 3.31 Å and 3 Y (1 at 3.43, 1 at 3.56 and 1 at 3.59 Å)", "Y2": "5 Ge at 2.88 to 3.23 Å, 1 Te at 3.06 Å and 3 Y (1 at 3.29, 1 at 3.43 and 1 at 3.56 Å)", "Ge1": "8 Y (4 at 2.90 and 4 at 3.22 Å)", "Ge2": "8 Y at 2.87 to 3.34 Å", "Te": "8 Y (4 at 3.06 and 4 at 3.31 Å)"}, "lowest_mixture_of_other_formulas": [{"formula": "Y5Ge3", "space_group": "P6_3/mcm", "share_of_atoms": 0.381, "formation_energy_eV_per_atom": -0.927, "structure_is_from": "the Materials Project"}, {"formula": "Y4Ge3", "space_group": "I-43d", "share_of_atoms": 0.333, "formation_energy_eV_per_atom": -1.013, "structure_is_by_analogy": true}, {"formula": "Y2GeTe", "space_group": "R-3m", "share_of_atoms": 0.286, "formation_energy_eV_per_atom": -1.416, "structure_is_from": "Alexandria"}], "energy_above_that_mixture_meV_per_atom": 49}, "notes_on_the_results": {"notes": ["DFT often gives a metal weak moments that the real one lacks, so this one's may not be real."]}, "run_times": {"relaxation_and_ground_state": ["The learned potential PET-MAD, first guess at the structure, which DFT may not use (14 atoms): 21 s on 4 vCPUs (Intel Xeon).", "r²SCAN single point, 2 runs (14 atoms): 17 s (3×3×3 k-mesh, spin-polarised) and 24 s (96 k-points, light settings) on 4 vCPUs (AMD EPYC).", "r²SCAN single point, 11 runs (14 atoms): from 8 s to 29 s (both of those: 96 k-points, spin-polarised, light settings) on 16 vCPUs (AMD EPYC), summing to 3.3 min.", "r²SCAN relaxation, 2 runs (14 atoms, 108 k-points): 10 s (4 steps) and 22 s (spin-polarised, 5 steps) on 16 vCPUs (AMD EPYC).", "r²SCAN single point with band energies (14 atoms, 256 k-points, bands at 87 k-points, spin-polarised): 41 s on 16 vCPUs (AMD EPYC).", "r²SCAN single point with density of states (14 atoms, 4×4×4 k-mesh, 8×8×8 k-mesh for the density of states, spin-polarised): 25 s on 16 vCPUs (AMD EPYC).", "r²SCAN+SOC single point with density of states (14 atoms, 4×4×4 k-mesh, 8×8×8 k-mesh for the density of states): 92 s on 16 vCPUs (AMD EPYC).", "Together these used 1.8 vCPU-hours."]}}